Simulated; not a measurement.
{"property": "XPS core-level shifts at a defect", "host": "bulk 2H-MoS₂", "formula": "MoS2", "space_group": "P6_3/mmc", "defect": "F on a site of S next to an interstitial H", "symbol": "F_S–H_i(0)", "charge": 0, "series": ["Core-level shifts of F in bulk 2H-MoS₂", "Core-level shifts of the host's atoms around a guest on a site of S next to an interstitial H in bulk 2H-MoS₂"], "method": "Every value is calculated by DFT, and not measured, in the plane-wave PAW program VASP 6.6.1. The cell has 120 sites, on the measured lattice (Physical Review B 65, 0921051, 2002), with one mean-value k-point, a cutoff of 410 eV and the PAW files F, H, Mo_sv and S_GW. The start is the lowest state of this charge in an earlier search of many sites, shapes and spins, in r²SCAN and HSE06. Its relaxation is in the meta-GGA r²SCAN, as a closed shell. That state's bonds, charges and core levels are used to choose at most three atoms, within 5.5 Å of the defect. On that structure, r²SCAN, the screened hybrid HSE06 and the GGA PBEsol give each one's binding energy as the difference of two total energies (ΔSCF), without and with a whole core hole. Its electron leaves the cell, the valence electrons relax, and the atoms and the other core electrons are held. The hole has no spin, and there is no spin–orbit coupling. Such an energy holds a constant of the PAW file, so only its shift is given, from a reference in the same supercell. Our own code aligns each cell with the perfect one by its far atoms' core levels, and takes out the potential of a charged defect's images, as Kumagai and Oba's point charges (Phys. Rev. B 89, 195205) in the crystal's calculated static permittivity. Bader charges are from critic2, with the smooth valence density summed in the whole density's basins, so they can differ from all-electron ones. The warm-ups start from neutral atoms' density, which in a charged cell draws a harmless warning from VASP's mixer (BRMIX).", "definitions": "A positive shift is to a higher binding energy. It's that between two peaks of one sample, with one Fermi level, in the limit of few defects. A defect that moves the Fermi level also moves all the peaks together, which isn't counted. A charged defect's own potential is counted, with no screening by free carriers or by a nearby defect of the other sign. The initial-state part is from the Kohn–Sham core level in the ground state, and the screening part is the rest, which is negative where the electrons screen the hole better than at the reference. The final state is the one that an SCF with a closed shell reached, and there are no satellites, widths or intensities. Few atoms lie beside a dilute defect, so a shift doesn't show that its peak could be seen. A small v is a vacancy.", "lab_check": "This method missed its lab check, whose mark was a mean miss of 25%. On 36 shifts of a host's atom with one or two known bonds changed, r²SCAN's mean miss was 0.63 eV, or 56% of the measured shifts' mean size (59% in HSE06 and 52% in PBEsol). Of the 34 that were measured at 0.3 eV or more, it gave 33 the right sign and 1 almost no shift, but it gave the smaller shift of Si–H in silicon the wrong sign. All are lines of O, C, Si, Ge or As, so no metal's line was checked, and none was measured at a lone defect in a bulk crystal. They are of the same bond at a surface, at an interface or in a film, where its strain, screening and charge differ. Our shift was too large in 13 of the 14 where our defect was charged (mostly O–H), and too small in 15 of the 22 where it was neutral. On 6 shifts between two forms of a guest, mostly in heavily doped or implanted samples, r²SCAN's mean miss was 2.55 eV (89%), with every sign right. Most of that miss is from two shifts in SiO₂ between forms of opposite charge, which it made about 2.5 times too large.", "known_error": "In our tests in r²SCAN, a cell about twice as large moved 35 shifts at 16 charged defects by a mean 0.02 eV (1.5% of their mean size) and at most 0.08, and 12 shifts at 6 neutral ones by a mean 0.04 eV (6%) and at most 0.15, at a deep defect in silicon. A cutoff of 600 eV with harder PAW files for the light elements moved 20 shifts by a mean 0.01 eV (0.7%). Like atoms' core levels in the perfect cells differ by up to 0.04 eV, and mostly by under 0.01, so a shift of under 0.1 eV means little. Searching 61 defects again, with three times the random moves, found a lower state at 7 of their 183 stable charges (4%).", "notes": ["H has no core level.", "In our test on one pair of gas molecules, the frozen core of this PAW file for Mo made the Mo 3d shift 7% larger than all-electron ΔSCF's in PySCF.", "In our tests on a few gas molecules, the frozen core of this PAW file for S made S 2p shifts about 6% larger than all-electron ΔSCF's in PySCF."], "lines": [{"line": "F 1s", "atom": "F2", "which": "the defect's own F", "neighbours_in_r²SCAN": "2 Mo at 2.16 Å and 2 S at 2.68 Å", "Bader_charge_in_r²SCAN_e": -0.71, "against": "the line of F_S(-1) in the same crystal", "shift_eV": {"r²SCAN": 0.61, "HSE06": 0.65, "PBEsol": 0.67}, "agreement_between_methods": "The three methods agree on the sign. They span 0.06 eV, or 9% of their mean size.", "parts_in_r²SCAN_eV": {"initial_state": 0.5, "screening": 0.11}, "alignment_and_images_included_in_r²SCAN_eV": 0.25, "reference_sites_in_r²SCAN": [{"neighbours": "2 Mo at 2.16 Å and 2 S at 2.80 Å", "Bader_charge_e": -0.73}]}, {"line": "Mo 3d", "atom": "Mo3", "which": "the Mo whose bonds the defect changes most, or one of several such, which is on or near a site of its own, 1.6 Å from the nearest part of the defect", "neighbours_in_r²SCAN": "1 H at 1.64 Å and 5 S at 2.38 to 2.39 Å", "Bader_charge_in_r²SCAN_e": 1.18, "against": "the line of Mo in the perfect crystal", "shift_eV": {"r²SCAN": -0.51, "HSE06": -0.52, "PBEsol": -0.52}, "agreement_between_methods": "The three methods agree on the sign. They span 0.01 eV, or 2% of their mean size.", "parts_in_r²SCAN_eV": {"initial_state": -0.59, "screening": 0.08}, "alignment_and_images_included_in_r²SCAN_eV": -0.06, "reference_sites_in_r²SCAN": [{"neighbours": "6 S at 2.40 Å", "Bader_charge_e": 1.26}]}, {"line": "S 2p", "atom": "S17", "which": "of the S at and around the defect, the one with the largest initial-state shift, which is on or near a site of its own, 3.7 Å from the nearest part of the defect", "neighbours_in_r²SCAN": "3 Mo at 2.39 to 2.41 Å", "Bader_charge_in_r²SCAN_e": -0.64, "against": "the line of S in the perfect crystal", "shift_eV": {"r²SCAN": -0.14, "HSE06": -0.14, "PBEsol": -0.13}, "agreement_between_methods": "The three methods agree on the sign. They span 0.01 eV, or 7% of their mean size.", "parts_in_r²SCAN_eV": {"initial_state": -0.13, "screening": -0.01}, "alignment_and_images_included_in_r²SCAN_eV": -0.06, "reference_sites_in_r²SCAN": [{"neighbours": "3 Mo at 2.40 Å", "Bader_charge_e": -0.63}]}], "structure_in_r²SCAN": {"shape": "One H lies between the sites, with 1 Mo at 1.64 Å and 1 F at 1.74 Å. One F lies 0.68 Å from a 3-fold site of S, with 1 H at 1.74 Å, 2 Mo at 2.16 Å and 2 S at 2.68 Å. Those two atoms are 1.74 Å apart.", "largest_force_eV_per_Å": 0.03, "triplet_above_the_closed_shell_at_this_structure_and_k_point_eV": 1.2, "nearest_and_most_shifted_atoms": {"columns": "atom, x, y and z (Å from the defect's middle), Bader charge (e), and initial-state shift (eV; F 1s, Mo 3d and S 2p) from its own site in the perfect crystal, or for one of the defect's own atoms from its reference", "rows": ["H1 -0.001 0.860 -0.143 -0.10 –", "F2 0.001 -0.860 0.143 -0.71 +0.50", "Mo3 0.001 1.818 -1.478 +1.18 -0.59", "Mo4 -1.560 -1.151 -1.319 +1.37 +0.31", "Mo5 1.563 -1.151 -1.319 +1.37 +0.31", "S6 -1.572 2.606 0.128 -0.61 +0.00", "S7 1.573 2.606 0.128 -0.61 +0.00", "S8 -1.602 -3.008 0.171 -0.59 +0.04", "S9 1.605 -3.007 0.173 -0.59 +0.04", "S10 0.002 -0.159 -2.822 -0.68 -0.05", "S11 -3.125 -0.181 0.197 -0.64 +0.01", "S12 3.128 -0.179 0.197 -0.64 +0.01", "Mo13 0.003 -3.862 -1.403 +1.24 +0.00", "S14 0.000 1.640 3.200 -0.63 -0.01", "S15 1.581 -1.098 3.207 -0.62 -0.01", "S16 -1.581 -1.098 3.206 -0.62 -0.01", "S17 -1.654 2.594 -3.013 -0.64 -0.13", "S18 1.656 2.593 -3.013 -0.64 -0.13", "S19 -1.593 -2.907 -2.930 -0.61 +0.12", "S20 1.599 -2.907 -2.930 -0.61 +0.13", "Mo21 -1.606 4.414 -1.441 +1.25 -0.09"]}, "references": {"F_S(-1)": "One F lies 0.46 Å from a 3-fold site of S, with 2 Mo at 2.16 Å and 2 S at 2.80 Å."}, "primitive_cell_Å": ["3.1690 0.0000 0.0000", "-1.5845 2.7444 0.0000", "0.0000 0.0000 12.3240"], "supercell_matrix": [[4, 0, 0], [0, -1, -1], [3, 5, 0]], "nearest_image_Å": 12.7}, "run_times": ["r²SCAN relaxation in VASP, with core levels and a triplet's single point, 2 runs (120 to 121 atoms): 773 to 1,215 s each on 16 vCPUs (AMD EPYC, Intel Xeon).", "r²SCAN relaxation of the perfect cell in VASP, with core levels (120 atoms): 295 s on 16 vCPUs (AMD EPYC).", "r²SCAN single point in VASP, and its Bader charges in critic2, 3 runs (120 to 121 atoms): 230 to 639 s each on 16 vCPUs (AMD EPYC).", "r²SCAN single points without a core hole and with each, in VASP, from a semilocal warm-up, 4 runs (120 to 121 atoms): 505 to 836 s each on 16 vCPUs (AMD EPYC, Intel Xeon).", "HSE06 single point without a core hole, in VASP, from a semilocal warm-up, 3 runs (120 to 121 atoms): 966 to 1,197 s each on 16 vCPUs (AMD EPYC, Intel Xeon).", "HSE06 single point with a core hole, in VASP, from a semilocal warm-up, 6 runs (120 to 121 atoms): 1,243 to 1,817 s each on 16 vCPUs (AMD EPYC, Intel Xeon).", "PBEsol single points without a core hole and with each, in VASP, from a semilocal warm-up, 4 runs (120 to 121 atoms): 191 to 1,880 s each on 16 vCPUs (AMD EPYC, Intel Xeon).", "PBEsol single point without a core hole, in VASP, from a semilocal warm-up (120 atoms): 118 s on 16 vCPUs (AMD EPYC)."]}